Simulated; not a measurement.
{"formula": "Ag2In3Sn4", "space_group": "C2/m", "property": "plasma frequency and Fermi velocity", "method": {"name": "r²SCAN", "program": "The DFT code and BoltzTraP2 26.3.1", "known_error": "In our tests on 28 metals, its plasma frequencies missed the measured ones by 13% in the median and were mostly too high, most of all in the magnets Fe and FeSn, at 1.7 and 2.6 times the measured."}, "notes": ["BoltzTraP2 interpolated the bands from 5521 irreducible k-points. The sums over the Fermi surface are at 300 K, without spin–orbit coupling. The plasma frequency is Drude's, unscreened. All electrons are taken to have one mean free path λ, which isn't calculated. Correlations that make electrons heavier are left out.", "The remaining notes are on the crystal's structure and ground state.", "r²SCAN puts grey tin, the reference for Sn, about 0.1 eV per atom too far below white tin, the metal (against the real difference in Mehl et al., arXiv:2010.07168). So a metal's formation energy can be about 0.1 eV too high for each Sn atom, as our fit to measured intermetallics also finds, with a wide scatter. That changes its energy above the hull only where elemental Sn is a competing phase."], "structure": {"cell": {"a": 12.632, "b": 4.209, "c": 8.779, "beta": 103.25}, "sites": [["Ag", "4i", 0.2773, 0, 0.6108], ["In", "2a", 0, 0, 0], ["In", "4i", 0.368, 0, 0.3114], ["Sn", "4i", 0.0601, 0, 0.3625], ["Sn", "4i", 0.3161, 0, 0.9381]], "relaxed_in": "r²SCAN", "starting_structure": "a calculated one from the Alexandria database"}, "values": {"plasma_frequency_eV": 6.32, "rms_fermi_velocity_1e5_m_per_s": 9.5, "resistivity_times_mean_free_path_1e-16_ohm_m2": 12.3, "lowest_plasma_frequency_eV": 5.67, "highest_plasma_frequency_eV": 6.97, "resistivity_times_mean_free_path_along_best_axis_1e-16_ohm_m2": 10.5, "resistivity_times_mean_free_path_along_worst_axis_1e-16_ohm_m2": 14.9}, "ground_state": {"method": "r²SCAN", "program": "dft", "energy_above_hull_meV_per_atom": 105, "magnetic_order": "none"}, "notes_on_the_results": {"notes": ["The plasma frequency is 6.97 eV along b, 6.26 at 2° from [10−1] and 5.67 at 19° from [101], with a root mean square of 6.32. On their own k-mesh, these sums have 0.43 states per eV and atom at the Fermi level.", "The resistivity times λ is 10.5 × 10⁻¹⁶ Ω m² along b, 12.1 along [10−1] and 14.9 at 20° from [101], with a harmonic mean of 12.3."]}, "run_times": {"this_property": ["r²SCAN single point with band energies, 13 runs (9 atoms, 200 k-points): from 11 s (bands at 112 k-points) to 42 s (bands at 1,381 k-points) on 16 vCPUs (AMD EPYC), summing to 5.1 min.", "BoltzTraP2, band interpolation and Boltzmann transport, 4 runs (9 atoms, 6 bands): from 7 s (112 irreducible k-points) to 28 s (1,990 irreducible k-points) on 4 vCPUs (AMD EPYC), summing to 58 s.", "BoltzTraP2, band interpolation and Boltzmann transport (9 atoms, 6 bands, 5,521 irreducible k-points): 82 s on 32 vCPUs (AMD EPYC).", "Together these used 2.2 vCPU-hours."]}}